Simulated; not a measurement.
{"formula": "Mg2TeSe", "space_group": "Cm", "property": "Seebeck coefficient against doping and temperature", "of": {"carriers": "holes"}, "method": {"name": "Boltzmann equation at a constant relaxation time, on HSE06's bands with spin–orbit coupling, as our own script fitted them to its levels and r²SCAN's", "program": "The DFT code and BoltzTraP2 26.3.1", "known_error": "In our only tests with gaps over 1 eV in r²SCAN, on three oxides and TiCoSb, whose gaps reach 2.2 eV, it fell short of all 14 measured coefficients, typically by a third."}, "notes": ["BoltzTraP2 interpolated the bands from 300 k-points that symmetry leaves distinct, and misses further points near the edges by about 1 meV.", "Each mass is that of one parabolic band with as many holes and the same conductivity or Seebeck coefficient.", "While one sign of carrier conducts, the coefficient depends on how the relaxation time changes with energy, and not on its length. The second set of values has scattering in proportion to the density of states, which in doped crystals missed measurements by more, nearly always falling short, and sometimes had the wrong sign.", "The highest power factor is sought among the dopings of 10¹⁷ to 10²¹ per cm³ that give the coefficient the carriers' own sign, and leave the Fermi level within 0.5 eV of the gap.", "Doping only moves the Fermi level in the static crystal's bands, which is crude at 10²¹ per cm³. Phonon drag and polarons are left out, and whether the crystal can be so doped or so heated isn't calculated.", "The remaining notes are on the crystal's structure and ground state.", "The gap in r²SCAN+rVV10 is typically 20 to 30% too narrow, by our tests.", "With spin–orbit coupling a gap in r²SCAN+rVV10 is usually too narrow, so it needn't be nearer the real one than the gap without."], "caution": "Some of these results are doubtful; see the notes after them.", "structure": {"cell": {"a": 14.476, "b": 4.377, "c": 7.567, "beta": 100.3}, "sites": [["Mg", "2a", 0, 0, 0], ["Mg", "2a", 0.2345, 0, 0.7426], ["Mg", "2a", 0.4795, 0, 0.4596], ["Mg", "2a", 0.7451, 0, 0.2121], ["Te", "2a", 0.4294, 0, 0.7971], ["Te", "2a", 0.6741, 0, 0.5307], ["Se", "2a", 0.1814, 0, 0.0488], ["Se", "2a", 0.9257, 0, 0.2862]], "relaxed_in": "r²SCAN+rVV10", "starting_structure": "a calculated one from the Alexandria database"}, "values": {"net_doping_per_cm3": [1e+18, 1e+19, 1e+20, 1e+21], "seebeck_coefficient_microvolt_per_K": {"300 K": [590, 394, 208, 33], "600 K": [660, 462, 265, 74], "900 K": [697, 498, 300, 110]}, "seebeck_coefficient_with_scattering_by_density_of_states_microvolt_per_K": {"300 K": [476, 285, 139, 33], "600 K": [611, 414, 227, 58], "900 K": [662, 464, 268, 80]}, "seebeck_coefficient_by_axis_microvolt_per_K": {"best conducting": {"300 K": [597, 400, 213, 34], "600 K": [662, 463, 265, 68], "900 K": [692, 494, 296, 99]}, "second": {"300 K": [543, 347, 168, 3], "600 K": [629, 431, 237, 122], "900 K": [702, 504, 312, 214]}, "third": {"300 K": [532, 339, 171, 86], "600 K": [695, 498, 313, 181], "900 K": [801, 603, 408, 181]}}, "conductivity_over_relaxation_time_1e18_per_ohm_m_s": {"300 K": [0.034, 0.34, 3.2, 23], "600 K": [0.028, 0.28, 2.7, 21], "900 K": [0.024, 0.24, 2.3, 19]}, "conductivity_over_relaxation_time_by_axis_1e18_per_ohm_m_s": {"best conducting": {"300 K": [0.09, 0.9, 8.7, 66], "600 K": [0.076, 0.76, 7.5, 58], "900 K": [0.064, 0.64, 6.3, 50]}, "second": {"300 K": [0.0092, 0.089, 0.74, 2.8], "600 K": [0.0054, 0.053, 0.49, 3.1], "900 K": [0.0042, 0.042, 0.41, 3.8]}, "third": {"300 K": [0.0029, 0.028, 0.22, 1.1], "600 K": [0.002, 0.02, 0.19, 2.0], "900 K": [0.0024, 0.024, 0.24, 2.6]}}, "fermi_level_below_the_valence_band_top_eV": {"300 K": [-0.1, -0.04, 0.03, 0.17], "600 K": [-0.27, -0.15, -0.03, 0.16], "900 K": [-0.46, -0.28, -0.1, 0.14]}, "conductivity_mass_in_electron_masses": {"300 K": [0.83, 0.83, 0.87, 1.2], "600 K": [1.0, 1.0, 1.0, 1.4], "900 K": [1.2, 1.2, 1.2, 1.5]}, "seebeck_mass_in_electron_masses": {"300 K": [2.1, 2.1, 2.2, 1.1], "600 K": [1.8, 1.8, 1.8, 1.3], "900 K": [1.6, 1.6, 1.6, 1.4]}, "highest_power_factor_over_relaxation_time_1e10_W_per_m_K2_s": {"300 K": 15, "600 K": 23, "900 K": 29}, "doping_at_that_power_factor_per_cm3": {"300 K": 2e+20, "600 K": 3e+20, "900 K": 4e+20}, "seebeck_coefficient_at_that_power_factor_microvolt_per_K": {"300 K": 164, "600 K": 183, "900 K": 183}, "gap_of_these_bands_eV": 2.89}, "ground_state": {"method": "r²SCAN+rVV10", "program": "dft", "energy_above_hull_meV_per_atom": 26, "magnetic_order": "none"}, "notes_on_the_results": {"notes": ["The bands are r²SCAN's, corrected by a fit to HSE06's own levels at 43 k-points. Near the edges the fit misses a point that is left out of it by about 2 meV, on average.", "The bands have a gap of 2.89 eV, against a gap of 2.69 eV in r²SCAN with spin–orbit coupling.", "Within 0.3 eV of their top, the valence bands have maxima at Γ (one valley), at Γ (one valley, 0.22 eV lower) and at the zone-boundary point k = (1, 0, 0) (one valley, 0.30 eV lower). Here k is in the reciprocal axes of the conventional cell. Valleys with a barrier of under 15 meV between them count as one.", "The values without an axis are for grains of all orientations side by side. In so low a symmetry the axes are the conductivity's principal ones, which are found anew at each doping and temperature. It can conduct under 5% as well along the second and along the third as it does at best, so the coefficient there is of little use."]}, "run_times": {"this_property": ["r²SCAN single point, 2 runs (8 atoms): 9 s (48 k-points) and 21 s (160 k-points) on 4 vCPUs (AMD EPYC).", "r²SCAN single point with band energies, 3 runs (8 atoms, 48 k-points): from 12 s (bands at 16 k-points) to 26 s (bands at 97 k-points) on 4 vCPUs (AMD EPYC), summing to 50 s.", "r²SCAN+SOC single point with band energies, 6 runs (8 atoms, 48 k-points): from 12 s (bands at 7 k-points) to 35 s (bands at 127 k-points) on 16 vCPUs (AMD EPYC), summing to 2.4 min.", "Gaussian-process model of a hybrid's correction to the bands, 3 runs: 2 s each on 4 vCPUs (AMD EPYC), summing to 6 s.", "HSE06+SOC single point with band energies, 2 runs (8 atoms, 16 k-points, light settings): 1.7 min (bands at 16 k-points) and 2.1 min (bands at 20 k-points) on 16 vCPUs (AMD EPYC).", "BoltzTraP2, band interpolation and Boltzmann transport (8 atoms, 14 bands, 300 irreducible k-points): 7 s on 4 vCPUs (AMD EPYC).", "BoltzTraP2, band interpolation and search for valleys (8 atoms, 14 bands, 300 irreducible k-points): 4 s on 4 vCPUs (AMD EPYC).", "Together these used 1.8 vCPU-hours."]}}